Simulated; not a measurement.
{"series": "Trapped holes in amorphous In₂O₃", "what_changes": "the site", "about": "These values are gathered from the members' own records, and the series may have further members that aren't given here. A pair of members is compared in the methods that have both. The methods disagree on it if two put it in opposite orders, each by more than any stated margin, and it's otherwise too close to tell if one is within that margin. Signs are counted likewise. A percentage is null where the mean size is within the margin. Agreement between methods doesn't show that they're right.", "quantities": [{"quantity": "the level (+2/0) from the conduction edge, in eV", "methods_and_checks": ["Plane-wave PAW DFT in our DFT code, in periodic amorphous cells of about 72 metal atoms that a learned potential quenched and r²SCAN relaxed. r²SCAN found the structures, and the hybrids are single points there. DD-PBE0 has 1/ε∞ of exact exchange, and HISS is a double range-separated hybrid. Each site is an O that was chosen for having the largest share of its cell's highest filled level in r²SCAN. \"HSE06, relaxed\" is no single point, but has each structure converged again in HSE06. At each charge DFT relaxed starting structures about the site. Where a first round of those gave a form of the wanted sort, with an even number of electrons, a learned potential proposed more. The lowest form of that sort was taken, which needn't be the lowest in the cell. Where hops were searched, it then settled, step by step, into any lower minimum that it reaches with its charge kept, either over less than 0.2 eV or, if that minimum is no hop away, by a way no higher than its lowest hop. The film wasn't annealed about it. No atom comes or goes, and charge 0 is the perfect film. At +2 two O are bonded, as a peroxide. The first starts lay within about 3.5 Å of the chosen O, and were followed wherever they relaxed to. At +1 one hole is trapped, within 4.2 Å of the chosen O, and may lie on other atoms. A single hole counts as trapped if two atoms have at least 0.45 of its spin in r²SCAN, by Hirshfeld's moments. r²SCAN tends to spread a hole, and to distort the film too little about it. It may find none where a hybrid would, and the hybrids' single points may bind one too weakly. That, or a missed form, would make the correlation energy U too low. So a hole was also relaxed in HSE06 directly, with the metals pushed back from one O near the defect, and the spin set there. It began from r²SCAN's lowest minimum, or from the form with no hole, and r²SCAN's starts may include its result. In \"HSE06, relaxed\", levels and comparisons between sites take the lower of the two forms, unless that hole went over 4.2 Å away. Where it's over 0.1 eV the lower, those comparisons leave out the other methods' values that involve this charge, as a film's means always do. They leave out those values in every method where HSE06's hole didn't stay at the defect, and r²SCAN's lies over 0.2 eV above one that spread or went elsewhere. A formation energy has the Fermi level at the same method's conduction edge and has Kumagai and Oba's correction for a charge's images. A level (q/q′) is the Fermi level at which those charges' lowest forms tie. Unless they say otherwise, levels are counted from the same method's conduction edge in the perfect cell, with its atoms at rest, so a positive one is in the band. The valence edge is that cell's highest filled level, and a level under it means that the holes would rather be in the band. Two charges' forms may lie at different places, and what is calculated from both then includes the energy of that move. A site that has no such form, as one that traps nothing, has no value. At 30 sites of ten such defects in three compositions, r²SCAN's search was repeated with up to twice the starts and other random shakes. Of their 55 forms, 51 kept their energy within 0.05 eV. The other four differed by 0.3 to 0.5 eV (20 to 35% of r²SCAN's mean gap), two each way, so a search can miss a lower form. In cells four times as large, relaxed again in r²SCAN at the lower cutoff and with no new search, 55 formation energies moved by 0.13 eV, and 39 levels by 0.12 (root mean squares; both about 9% of that gap). Those of charged added O, of two holes and of two trapped electrons moved by up to 0.5. One lone hole spread further there. At the same structures, 16 r²SCAN levels differed in VASP by 0.04 eV, and 47 formation energies by 0.08 (root mean squares; 3 and 6% of that gap). From each method's conduction edge, 27 two-electron levels of added O, and of N, F or Cl in an O's place, lay on average 0.60 eV higher in r²SCAN than in the RPA with G₀W₀'s edge, and 0.42 higher in HSE06 (20 and 14% of G₀W₀'s gap). DD-PBE0's and HISS's differed from the RPA's by 2 and 4% of it (root mean squares). No energy or level of this defect in an amorphous film was compared with a measurement, so those and their trends with composition are unchecked. We found no sound measured energy of a peroxide of In, Ga or Zn. In crystals, the enthalpies of making Li₂O₂, SrO₂ and BaO₂ from their metals' oxides and O₂ were compared with measured ones, at 298 K and with r²SCAN's harmonic modes. HSE06's were too high by 0.29 eV for each added O (a root mean square; 49% of their size), which misses our bar of 0.2 eV, DD-PBE0's by 49%, HISS's by 41% and r²SCAN's by 27%. HSE06's changes between metals were off by 17% of the measured changes, within our bar of 50%. In crystalline β-Ga₂O₃ a spin resonance is put down to a hole that traps itself on one O, though that is disputed. r²SCAN's search found none there, which is a miss. HSE06's direct relaxation was added after that, and so doesn't count, but traps one, with its level 0.14 eV (3% of the gap) over the valence edge. HSE06's gap of amorphous InGaZnO₄ is 21% under measured ones, and DD-PBE0's and HISS's are 8 to 9% over."], "members": [{"member": "cell 1, site 126", "r²SCAN": -0.86, "HSE06": -1.04, "DD-PBE0": -1.31, "HISS": -1.62, "HSE06, relaxed": -1.04}, {"member": "cell 2, site 128", "r²SCAN": -0.86, "HSE06": -1.05, "DD-PBE0": -1.32, "HISS": -1.6, "HSE06, relaxed": -1.06}, {"member": "cell 3, site 156", "r²SCAN": -0.96, "HSE06": -1.04, "DD-PBE0": -1.32, "HISS": -1.51, "HSE06, relaxed": -1.07}, {"member": "cell 4, site 133", "r²SCAN": -0.82, "HSE06": -0.91, "DD-PBE0": -1.18, "HISS": -1.34, "HSE06, relaxed": -0.93}, {"member": "cell 5, site 162", "r²SCAN": -0.7, "HSE06": -0.74, "DD-PBE0": -1.02, "HISS": -1.14}, {"member": "cell 6, site 104", "r²SCAN": -0.9, "HSE06": -1.02, "DD-PBE0": -1.3, "HISS": -1.5, "HSE06, relaxed": -1.04}, {"member": "cell 7, site 147", "r²SCAN": -0.88, "HSE06": -1.09, "DD-PBE0": -1.37, "HISS": -1.63, "HSE06, relaxed": -1.11}], "agreement": {"margin": 0.05, "all methods": {"on_each_member's_sign": {"agree": 7, "disagree": 0}, "on_each_pair's_order": {"agree": 9, "disagree": 3, "too_close_to_tell": 9}}, "HSE06 against r²SCAN": {"on_each_member's_sign": {"agree": 7, "disagree": 0}, "on_each_pair's_order": {"agree": 9, "disagree": 0, "too_close_to_tell": 12}, "mean_difference": -0.13, "mean_absolute_difference_as_percent_of_the_mean_size": 15.2, "mean_absolute_difference_in_changes_between_members_as_percent_of_their_mean_size": 85.4}, "DD-PBE0 against r²SCAN": {"on_each_member's_sign": {"agree": 7, "disagree": 0}, "on_each_pair's_order": {"agree": 9, "disagree": 0, "too_close_to_tell": 12}, "mean_difference": -0.406, "mean_absolute_difference_as_percent_of_the_mean_size": 47.5, "mean_absolute_difference_in_changes_between_members_as_percent_of_their_mean_size": 83.3}, "HISS against r²SCAN": {"on_each_member's_sign": {"agree": 7, "disagree": 0}, "on_each_pair's_order": {"agree": 9, "disagree": 3, "too_close_to_tell": 9}, "mean_difference": -0.623, "mean_absolute_difference_as_percent_of_the_mean_size": 72.9, "mean_absolute_difference_in_changes_between_members_as_percent_of_their_mean_size": 167.7}, "HSE06, relaxed against r²SCAN": {"on_each_member's_sign": {"agree": 6, "disagree": 0}, "on_each_pair's_order": {"agree": 3, "disagree": 0, "too_close_to_tell": 12}, "mean_difference": -0.162, "mean_absolute_difference_as_percent_of_the_mean_size": 18.4, "mean_absolute_difference_in_changes_between_members_as_percent_of_their_mean_size": 108.3}}}, {"quantity": "the level (+2/+1) from the conduction edge, in eV", "methods_and_checks": ["Plane-wave PAW DFT in our DFT code, in periodic amorphous cells of about 72 metal atoms that a learned potential quenched and r²SCAN relaxed. r²SCAN found the structures, and the hybrids are single points there. DD-PBE0 has 1/ε∞ of exact exchange, and HISS is a double range-separated hybrid. Each site is an O that was chosen for having the largest share of its cell's highest filled level in r²SCAN. \"HSE06, relaxed\" is no single point, but has each structure converged again in HSE06. At each charge DFT relaxed starting structures about the site. Where a first round of those gave a form of the wanted sort, with an even number of electrons, a learned potential proposed more. The lowest form of that sort was taken, which needn't be the lowest in the cell. Where hops were searched, it then settled, step by step, into any lower minimum that it reaches with its charge kept, either over less than 0.2 eV or, if that minimum is no hop away, by a way no higher than its lowest hop. The film wasn't annealed about it. No atom comes or goes, and charge 0 is the perfect film. At +2 two O are bonded, as a peroxide. The first starts lay within about 3.5 Å of the chosen O, and were followed wherever they relaxed to. At +1 one hole is trapped, within 4.2 Å of the chosen O, and may lie on other atoms. A single hole counts as trapped if two atoms have at least 0.45 of its spin in r²SCAN, by Hirshfeld's moments. r²SCAN tends to spread a hole, and to distort the film too little about it. It may find none where a hybrid would, and the hybrids' single points may bind one too weakly. That, or a missed form, would make the correlation energy U too low. So a hole was also relaxed in HSE06 directly, with the metals pushed back from one O near the defect, and the spin set there. It began from r²SCAN's lowest minimum, or from the form with no hole, and r²SCAN's starts may include its result. In \"HSE06, relaxed\", levels and comparisons between sites take the lower of the two forms, unless that hole went over 4.2 Å away. Where it's over 0.1 eV the lower, those comparisons leave out the other methods' values that involve this charge, as a film's means always do. They leave out those values in every method where HSE06's hole didn't stay at the defect, and r²SCAN's lies over 0.2 eV above one that spread or went elsewhere. A formation energy has the Fermi level at the same method's conduction edge and has Kumagai and Oba's correction for a charge's images. A level (q/q′) is the Fermi level at which those charges' lowest forms tie. Unless they say otherwise, levels are counted from the same method's conduction edge in the perfect cell, with its atoms at rest, so a positive one is in the band. The valence edge is that cell's highest filled level, and a level under it means that the holes would rather be in the band. Two charges' forms may lie at different places, and what is calculated from both then includes the energy of that move. A site that has no such form, as one that traps nothing, has no value. At 30 sites of ten such defects in three compositions, r²SCAN's search was repeated with up to twice the starts and other random shakes. Of their 55 forms, 51 kept their energy within 0.05 eV. The other four differed by 0.3 to 0.5 eV (20 to 35% of r²SCAN's mean gap), two each way, so a search can miss a lower form. In cells four times as large, relaxed again in r²SCAN at the lower cutoff and with no new search, 55 formation energies moved by 0.13 eV, and 39 levels by 0.12 (root mean squares; both about 9% of that gap). Those of charged added O, of two holes and of two trapped electrons moved by up to 0.5. One lone hole spread further there. At the same structures, 16 r²SCAN levels differed in VASP by 0.04 eV, and 47 formation energies by 0.08 (root mean squares; 3 and 6% of that gap). From each method's conduction edge, 27 two-electron levels of added O, and of N, F or Cl in an O's place, lay on average 0.60 eV higher in r²SCAN than in the RPA with G₀W₀'s edge, and 0.42 higher in HSE06 (20 and 14% of G₀W₀'s gap). DD-PBE0's and HISS's differed from the RPA's by 2 and 4% of it (root mean squares). No energy or level of this defect in an amorphous film was compared with a measurement, so those and their trends with composition are unchecked. We found no sound measured energy of a peroxide of In, Ga or Zn. In crystals, the enthalpies of making Li₂O₂, SrO₂ and BaO₂ from their metals' oxides and O₂ were compared with measured ones, at 298 K and with r²SCAN's harmonic modes. HSE06's were too high by 0.29 eV for each added O (a root mean square; 49% of their size), which misses our bar of 0.2 eV, DD-PBE0's by 49%, HISS's by 41% and r²SCAN's by 27%. HSE06's changes between metals were off by 17% of the measured changes, within our bar of 50%. In crystalline β-Ga₂O₃ a spin resonance is put down to a hole that traps itself on one O, though that is disputed. r²SCAN's search found none there, which is a miss. HSE06's direct relaxation was added after that, and so doesn't count, but traps one, with its level 0.14 eV (3% of the gap) over the valence edge. HSE06's gap of amorphous InGaZnO₄ is 21% under measured ones, and DD-PBE0's and HISS's are 8 to 9% over."], "members": [{"member": "cell 1, site 126", "r²SCAN": -0.72, "HSE06": -0.71, "DD-PBE0": -0.98, "HISS": -1.31, "HSE06, relaxed": -0.73}, {"member": "cell 2, site 128", "note": "Its charges' forms lie 5.0 Å apart.", "r²SCAN": -0.63, "HSE06": -0.6, "DD-PBE0": -0.87, "HISS": -1.1, "HSE06, relaxed": -0.62}, {"member": "cell 3, site 156", "r²SCAN": -1.02, "HSE06": -0.85, "DD-PBE0": -1.14, "HISS": -1.33, "HSE06, relaxed": -0.89}, {"member": "cell 4, site 133", "note": "Its charges' forms lie 2.4 Å apart.", "r²SCAN": -0.7, "HSE06": -0.59, "DD-PBE0": -0.87, "HISS": -1.02, "HSE06, relaxed": -0.62}, {"member": "cell 5, site 162", "r²SCAN": -0.38, "HSE06": -0.25, "DD-PBE0": -0.53, "HISS": -0.67}, {"member": "cell 6, site 104", "r²SCAN": -1.02, "HSE06": -1.02, "DD-PBE0": -1.29, "HISS": -1.59, "HSE06, relaxed": -1.04}, {"member": "cell 7, site 147", "r²SCAN": -0.86, "HSE06": -0.82, "DD-PBE0": -1.1, "HISS": -1.25, "HSE06, relaxed": -0.84}], "agreement": {"margin": 0.05, "all methods": {"on_each_member's_sign": {"agree": 7, "disagree": 0}, "on_each_pair's_order": {"agree": 15, "disagree": 2, "too_close_to_tell": 4}}, "HSE06 against r²SCAN": {"on_each_member's_sign": {"agree": 7, "disagree": 0}, "on_each_pair's_order": {"agree": 17, "disagree": 0, "too_close_to_tell": 4}, "mean_difference": 0.07, "mean_absolute_difference_as_percent_of_the_mean_size": 9.2, "mean_absolute_difference_in_changes_between_members_as_percent_of_their_mean_size": 29.0}, "DD-PBE0 against r²SCAN": {"on_each_member's_sign": {"agree": 7, "disagree": 0}, "on_each_pair's_order": {"agree": 17, "disagree": 0, "too_close_to_tell": 4}, "mean_difference": -0.207, "mean_absolute_difference_as_percent_of_the_mean_size": 27.2, "mean_absolute_difference_in_changes_between_members_as_percent_of_their_mean_size": 25.9}, "HISS against r²SCAN": {"on_each_member's_sign": {"agree": 7, "disagree": 0}, "on_each_pair's_order": {"agree": 16, "disagree": 2, "too_close_to_tell": 3}, "mean_difference": -0.42, "mean_absolute_difference_as_percent_of_the_mean_size": 55.2, "mean_absolute_difference_in_changes_between_members_as_percent_of_their_mean_size": 54.9}, "HSE06, relaxed against r²SCAN": {"on_each_member's_sign": {"agree": 6, "disagree": 0}, "on_each_pair's_order": {"agree": 11, "disagree": 0, "too_close_to_tell": 4}, "mean_difference": 0.035, "mean_absolute_difference_as_percent_of_the_mean_size": 5.5, "mean_absolute_difference_in_changes_between_members_as_percent_of_their_mean_size": 33.8}}}, {"quantity": "the level (+1/0) from the conduction edge, in eV", "methods_and_checks": ["Plane-wave PAW DFT in our DFT code, in periodic amorphous cells of about 72 metal atoms that a learned potential quenched and r²SCAN relaxed. r²SCAN found the structures, and the hybrids are single points there. DD-PBE0 has 1/ε∞ of exact exchange, and HISS is a double range-separated hybrid. Each site is an O that was chosen for having the largest share of its cell's highest filled level in r²SCAN. \"HSE06, relaxed\" is no single point, but has each structure converged again in HSE06. At each charge DFT relaxed starting structures about the site. Where a first round of those gave a form of the wanted sort, with an even number of electrons, a learned potential proposed more. The lowest form of that sort was taken, which needn't be the lowest in the cell. Where hops were searched, it then settled, step by step, into any lower minimum that it reaches with its charge kept, either over less than 0.2 eV or, if that minimum is no hop away, by a way no higher than its lowest hop. The film wasn't annealed about it. No atom comes or goes, and charge 0 is the perfect film. At +2 two O are bonded, as a peroxide. The first starts lay within about 3.5 Å of the chosen O, and were followed wherever they relaxed to. At +1 one hole is trapped, within 4.2 Å of the chosen O, and may lie on other atoms. A single hole counts as trapped if two atoms have at least 0.45 of its spin in r²SCAN, by Hirshfeld's moments. r²SCAN tends to spread a hole, and to distort the film too little about it. It may find none where a hybrid would, and the hybrids' single points may bind one too weakly. That, or a missed form, would make the correlation energy U too low. So a hole was also relaxed in HSE06 directly, with the metals pushed back from one O near the defect, and the spin set there. It began from r²SCAN's lowest minimum, or from the form with no hole, and r²SCAN's starts may include its result. In \"HSE06, relaxed\", levels and comparisons between sites take the lower of the two forms, unless that hole went over 4.2 Å away. Where it's over 0.1 eV the lower, those comparisons leave out the other methods' values that involve this charge, as a film's means always do. They leave out those values in every method where HSE06's hole didn't stay at the defect, and r²SCAN's lies over 0.2 eV above one that spread or went elsewhere. A formation energy has the Fermi level at the same method's conduction edge and has Kumagai and Oba's correction for a charge's images. A level (q/q′) is the Fermi level at which those charges' lowest forms tie. Unless they say otherwise, levels are counted from the same method's conduction edge in the perfect cell, with its atoms at rest, so a positive one is in the band. The valence edge is that cell's highest filled level, and a level under it means that the holes would rather be in the band. Two charges' forms may lie at different places, and what is calculated from both then includes the energy of that move. A site that has no such form, as one that traps nothing, has no value. At 30 sites of ten such defects in three compositions, r²SCAN's search was repeated with up to twice the starts and other random shakes. Of their 55 forms, 51 kept their energy within 0.05 eV. The other four differed by 0.3 to 0.5 eV (20 to 35% of r²SCAN's mean gap), two each way, so a search can miss a lower form. In cells four times as large, relaxed again in r²SCAN at the lower cutoff and with no new search, 55 formation energies moved by 0.13 eV, and 39 levels by 0.12 (root mean squares; both about 9% of that gap). Those of charged added O, of two holes and of two trapped electrons moved by up to 0.5. One lone hole spread further there. At the same structures, 16 r²SCAN levels differed in VASP by 0.04 eV, and 47 formation energies by 0.08 (root mean squares; 3 and 6% of that gap). From each method's conduction edge, 27 two-electron levels of added O, and of N, F or Cl in an O's place, lay on average 0.60 eV higher in r²SCAN than in the RPA with G₀W₀'s edge, and 0.42 higher in HSE06 (20 and 14% of G₀W₀'s gap). DD-PBE0's and HISS's differed from the RPA's by 2 and 4% of it (root mean squares). No energy or level of this defect in an amorphous film was compared with a measurement, so those and their trends with composition are unchecked. We found no sound measured energy of a peroxide of In, Ga or Zn. In crystals, the enthalpies of making Li₂O₂, SrO₂ and BaO₂ from their metals' oxides and O₂ were compared with measured ones, at 298 K and with r²SCAN's harmonic modes. HSE06's were too high by 0.29 eV for each added O (a root mean square; 49% of their size), which misses our bar of 0.2 eV, DD-PBE0's by 49%, HISS's by 41% and r²SCAN's by 27%. HSE06's changes between metals were off by 17% of the measured changes, within our bar of 50%. In crystalline β-Ga₂O₃ a spin resonance is put down to a hole that traps itself on one O, though that is disputed. r²SCAN's search found none there, which is a miss. HSE06's direct relaxation was added after that, and so doesn't count, but traps one, with its level 0.14 eV (3% of the gap) over the valence edge. HSE06's gap of amorphous InGaZnO₄ is 21% under measured ones, and DD-PBE0's and HISS's are 8 to 9% over."], "members": [{"member": "cell 1, site 126", "r²SCAN": -1.0, "HSE06": -1.37, "DD-PBE0": -1.64, "HISS": -1.92, "HSE06, relaxed": -1.34}, {"member": "cell 2, site 128", "r²SCAN": -1.1, "HSE06": -1.49, "DD-PBE0": -1.77, "HISS": -2.1, "HSE06, relaxed": -1.51}, {"member": "cell 3, site 156", "r²SCAN": -0.9, "HSE06": -1.23, "DD-PBE0": -1.5, "HISS": -1.68, "HSE06, relaxed": -1.25}, {"member": "cell 4, site 133", "r²SCAN": -0.93, "HSE06": -1.22, "DD-PBE0": -1.5, "HISS": -1.65, "HSE06, relaxed": -1.24}, {"member": "cell 5, site 162", "r²SCAN": -1.02, "HSE06": -1.24, "DD-PBE0": -1.52, "HISS": -1.61, "HSE06, relaxed": -1.29}, {"member": "cell 6, site 104", "r²SCAN": -0.78, "HSE06": -1.02, "DD-PBE0": -1.3, "HISS": -1.42, "HSE06, relaxed": -1.04}, {"member": "cell 7, site 147", "r²SCAN": -0.89, "HSE06": -1.36, "DD-PBE0": -1.63, "HISS": -2.01, "HSE06, relaxed": -1.38}], "agreement": {"margin": 0.05, "all methods": {"on_each_member's_sign": {"agree": 7, "disagree": 0}, "on_each_pair's_order": {"agree": 13, "disagree": 3, "too_close_to_tell": 5}}, "HSE06 against r²SCAN": {"on_each_member's_sign": {"agree": 7, "disagree": 0}, "on_each_pair's_order": {"agree": 13, "disagree": 1, "too_close_to_tell": 7}, "mean_difference": -0.33, "mean_absolute_difference_as_percent_of_the_mean_size": 34.9, "mean_absolute_difference_in_changes_between_members_as_percent_of_their_mean_size": 85.6}, "DD-PBE0 against r²SCAN": {"on_each_member's_sign": {"agree": 7, "disagree": 0}, "on_each_pair's_order": {"agree": 13, "disagree": 1, "too_close_to_tell": 7}, "mean_difference": -0.606, "mean_absolute_difference_as_percent_of_the_mean_size": 64.0, "mean_absolute_difference_in_changes_between_members_as_percent_of_their_mean_size": 82.6}, "HISS against r²SCAN": {"on_each_member's_sign": {"agree": 7, "disagree": 0}, "on_each_pair's_order": {"agree": 13, "disagree": 3, "too_close_to_tell": 5}, "mean_difference": -0.824, "mean_absolute_difference_as_percent_of_the_mean_size": 87.2, "mean_absolute_difference_in_changes_between_members_as_percent_of_their_mean_size": 190.2}, "HSE06, relaxed against r²SCAN": {"on_each_member's_sign": {"agree": 7, "disagree": 0}, "on_each_pair's_order": {"agree": 13, "disagree": 1, "too_close_to_tell": 7}, "mean_difference": -0.347, "mean_absolute_difference_as_percent_of_the_mean_size": 36.7, "mean_absolute_difference_in_changes_between_members_as_percent_of_their_mean_size": 76.5}}}, {"quantity": "the level (+2/0) over the valence edge, in eV", "methods_and_checks": ["Plane-wave PAW DFT in our DFT code, in periodic amorphous cells of about 72 metal atoms that a learned potential quenched and r²SCAN relaxed. r²SCAN found the structures, and the hybrids are single points there. DD-PBE0 has 1/ε∞ of exact exchange, and HISS is a double range-separated hybrid. Each site is an O that was chosen for having the largest share of its cell's highest filled level in r²SCAN. \"HSE06, relaxed\" is no single point, but has each structure converged again in HSE06. At each charge DFT relaxed starting structures about the site. Where a first round of those gave a form of the wanted sort, with an even number of electrons, a learned potential proposed more. The lowest form of that sort was taken, which needn't be the lowest in the cell. Where hops were searched, it then settled, step by step, into any lower minimum that it reaches with its charge kept, either over less than 0.2 eV or, if that minimum is no hop away, by a way no higher than its lowest hop. The film wasn't annealed about it. No atom comes or goes, and charge 0 is the perfect film. At +2 two O are bonded, as a peroxide. The first starts lay within about 3.5 Å of the chosen O, and were followed wherever they relaxed to. At +1 one hole is trapped, within 4.2 Å of the chosen O, and may lie on other atoms. A single hole counts as trapped if two atoms have at least 0.45 of its spin in r²SCAN, by Hirshfeld's moments. r²SCAN tends to spread a hole, and to distort the film too little about it. It may find none where a hybrid would, and the hybrids' single points may bind one too weakly. That, or a missed form, would make the correlation energy U too low. So a hole was also relaxed in HSE06 directly, with the metals pushed back from one O near the defect, and the spin set there. It began from r²SCAN's lowest minimum, or from the form with no hole, and r²SCAN's starts may include its result. In \"HSE06, relaxed\", levels and comparisons between sites take the lower of the two forms, unless that hole went over 4.2 Å away. Where it's over 0.1 eV the lower, those comparisons leave out the other methods' values that involve this charge, as a film's means always do. They leave out those values in every method where HSE06's hole didn't stay at the defect, and r²SCAN's lies over 0.2 eV above one that spread or went elsewhere. A formation energy has the Fermi level at the same method's conduction edge and has Kumagai and Oba's correction for a charge's images. A level (q/q′) is the Fermi level at which those charges' lowest forms tie. Unless they say otherwise, levels are counted from the same method's conduction edge in the perfect cell, with its atoms at rest, so a positive one is in the band. The valence edge is that cell's highest filled level, and a level under it means that the holes would rather be in the band. Two charges' forms may lie at different places, and what is calculated from both then includes the energy of that move. A site that has no such form, as one that traps nothing, has no value. At 30 sites of ten such defects in three compositions, r²SCAN's search was repeated with up to twice the starts and other random shakes. Of their 55 forms, 51 kept their energy within 0.05 eV. The other four differed by 0.3 to 0.5 eV (20 to 35% of r²SCAN's mean gap), two each way, so a search can miss a lower form. In cells four times as large, relaxed again in r²SCAN at the lower cutoff and with no new search, 55 formation energies moved by 0.13 eV, and 39 levels by 0.12 (root mean squares; both about 9% of that gap). Those of charged added O, of two holes and of two trapped electrons moved by up to 0.5. One lone hole spread further there. At the same structures, 16 r²SCAN levels differed in VASP by 0.04 eV, and 47 formation energies by 0.08 (root mean squares; 3 and 6% of that gap). From each method's conduction edge, 27 two-electron levels of added O, and of N, F or Cl in an O's place, lay on average 0.60 eV higher in r²SCAN than in the RPA with G₀W₀'s edge, and 0.42 higher in HSE06 (20 and 14% of G₀W₀'s gap). DD-PBE0's and HISS's differed from the RPA's by 2 and 4% of it (root mean squares). No energy or level of this defect in an amorphous film was compared with a measurement, so those and their trends with composition are unchecked. We found no sound measured energy of a peroxide of In, Ga or Zn. In crystals, the enthalpies of making Li₂O₂, SrO₂ and BaO₂ from their metals' oxides and O₂ were compared with measured ones, at 298 K and with r²SCAN's harmonic modes. HSE06's were too high by 0.29 eV for each added O (a root mean square; 49% of their size), which misses our bar of 0.2 eV, DD-PBE0's by 49%, HISS's by 41% and r²SCAN's by 27%. HSE06's changes between metals were off by 17% of the measured changes, within our bar of 50%. In crystalline β-Ga₂O₃ a spin resonance is put down to a hole that traps itself on one O, though that is disputed. r²SCAN's search found none there, which is a miss. HSE06's direct relaxation was added after that, and so doesn't count, but traps one, with its level 0.14 eV (3% of the gap) over the valence edge. HSE06's gap of amorphous InGaZnO₄ is 21% under measured ones, and DD-PBE0's and HISS's are 8 to 9% over."], "members": [{"member": "cell 1, site 126", "r²SCAN": 0.32, "HSE06": 1.09, "DD-PBE0": 1.44, "HISS": 1.46, "HSE06, relaxed": 1.18}, {"member": "cell 2, site 128", "r²SCAN": 0.23, "HSE06": 0.99, "DD-PBE0": 1.34, "HISS": 1.36, "HSE06, relaxed": 1.04}, {"member": "cell 3, site 156", "r²SCAN": -0.01, "HSE06": 0.88, "DD-PBE0": 1.22, "HISS": 1.35, "HSE06, relaxed": 0.94}, {"member": "cell 4, site 133", "r²SCAN": 0.18, "HSE06": 1.02, "DD-PBE0": 1.36, "HISS": 1.5, "HSE06, relaxed": 1.11}, {"member": "cell 5, site 162", "r²SCAN": 0.39, "HSE06": 1.24, "DD-PBE0": 1.58, "HISS": 1.74}, {"member": "cell 6, site 104", "r²SCAN": 0.02, "HSE06": 0.86, "DD-PBE0": 1.2, "HISS": 1.33, "HSE06, relaxed": 0.91}, {"member": "cell 7, site 147", "r²SCAN": 0.18, "HSE06": 0.95, "DD-PBE0": 1.3, "HISS": 1.37, "HSE06, relaxed": 1.04}], "agreement": {"margin": 0.05, "all methods": {"on_each_member's_sign": {"agree": 5, "disagree": 0, "too_close_to_tell": 2}, "on_each_pair's_order": {"agree": 12, "disagree": 0, "too_close_to_tell": 9}}, "HSE06 against r²SCAN": {"on_each_member's_sign": {"agree": 5, "disagree": 0, "too_close_to_tell": 2}, "on_each_pair's_order": {"agree": 17, "disagree": 0, "too_close_to_tell": 4}, "mean_difference": 0.817, "mean_absolute_difference_as_percent_of_the_mean_size": 430.1, "mean_absolute_difference_in_changes_between_members_as_percent_of_their_mean_size": 33.5}, "DD-PBE0 against r²SCAN": {"on_each_member's_sign": {"agree": 5, "disagree": 0, "too_close_to_tell": 2}, "on_each_pair's_order": {"agree": 17, "disagree": 0, "too_close_to_tell": 4}, "mean_difference": 1.16, "mean_absolute_difference_as_percent_of_the_mean_size": 611.3, "mean_absolute_difference_in_changes_between_members_as_percent_of_their_mean_size": 30.3}, "HISS against r²SCAN": {"on_each_member's_sign": {"agree": 5, "disagree": 0, "too_close_to_tell": 2}, "on_each_pair's_order": {"agree": 12, "disagree": 0, "too_close_to_tell": 9}, "mean_difference": 1.26, "mean_absolute_difference_as_percent_of_the_mean_size": 661.7, "mean_absolute_difference_in_changes_between_members_as_percent_of_their_mean_size": 67.0}, "HSE06, relaxed against r²SCAN": {"on_each_member's_sign": {"agree": 4, "disagree": 0, "too_close_to_tell": 2}, "on_each_pair's_order": {"agree": 11, "disagree": 0, "too_close_to_tell": 4}, "mean_difference": 0.883, "mean_absolute_difference_as_percent_of_the_mean_size": 563.8, "mean_absolute_difference_in_changes_between_members_as_percent_of_their_mean_size": 41.2}}}, {"quantity": "the level (+2/+1) over the valence edge, in eV", "methods_and_checks": ["Plane-wave PAW DFT in our DFT code, in periodic amorphous cells of about 72 metal atoms that a learned potential quenched and r²SCAN relaxed. r²SCAN found the structures, and the hybrids are single points there. DD-PBE0 has 1/ε∞ of exact exchange, and HISS is a double range-separated hybrid. Each site is an O that was chosen for having the largest share of its cell's highest filled level in r²SCAN. \"HSE06, relaxed\" is no single point, but has each structure converged again in HSE06. At each charge DFT relaxed starting structures about the site. Where a first round of those gave a form of the wanted sort, with an even number of electrons, a learned potential proposed more. The lowest form of that sort was taken, which needn't be the lowest in the cell. Where hops were searched, it then settled, step by step, into any lower minimum that it reaches with its charge kept, either over less than 0.2 eV or, if that minimum is no hop away, by a way no higher than its lowest hop. The film wasn't annealed about it. No atom comes or goes, and charge 0 is the perfect film. At +2 two O are bonded, as a peroxide. The first starts lay within about 3.5 Å of the chosen O, and were followed wherever they relaxed to. At +1 one hole is trapped, within 4.2 Å of the chosen O, and may lie on other atoms. A single hole counts as trapped if two atoms have at least 0.45 of its spin in r²SCAN, by Hirshfeld's moments. r²SCAN tends to spread a hole, and to distort the film too little about it. It may find none where a hybrid would, and the hybrids' single points may bind one too weakly. That, or a missed form, would make the correlation energy U too low. So a hole was also relaxed in HSE06 directly, with the metals pushed back from one O near the defect, and the spin set there. It began from r²SCAN's lowest minimum, or from the form with no hole, and r²SCAN's starts may include its result. In \"HSE06, relaxed\", levels and comparisons between sites take the lower of the two forms, unless that hole went over 4.2 Å away. Where it's over 0.1 eV the lower, those comparisons leave out the other methods' values that involve this charge, as a film's means always do. They leave out those values in every method where HSE06's hole didn't stay at the defect, and r²SCAN's lies over 0.2 eV above one that spread or went elsewhere. A formation energy has the Fermi level at the same method's conduction edge and has Kumagai and Oba's correction for a charge's images. A level (q/q′) is the Fermi level at which those charges' lowest forms tie. Unless they say otherwise, levels are counted from the same method's conduction edge in the perfect cell, with its atoms at rest, so a positive one is in the band. The valence edge is that cell's highest filled level, and a level under it means that the holes would rather be in the band. Two charges' forms may lie at different places, and what is calculated from both then includes the energy of that move. A site that has no such form, as one that traps nothing, has no value. At 30 sites of ten such defects in three compositions, r²SCAN's search was repeated with up to twice the starts and other random shakes. Of their 55 forms, 51 kept their energy within 0.05 eV. The other four differed by 0.3 to 0.5 eV (20 to 35% of r²SCAN's mean gap), two each way, so a search can miss a lower form. In cells four times as large, relaxed again in r²SCAN at the lower cutoff and with no new search, 55 formation energies moved by 0.13 eV, and 39 levels by 0.12 (root mean squares; both about 9% of that gap). Those of charged added O, of two holes and of two trapped electrons moved by up to 0.5. One lone hole spread further there. At the same structures, 16 r²SCAN levels differed in VASP by 0.04 eV, and 47 formation energies by 0.08 (root mean squares; 3 and 6% of that gap). From each method's conduction edge, 27 two-electron levels of added O, and of N, F or Cl in an O's place, lay on average 0.60 eV higher in r²SCAN than in the RPA with G₀W₀'s edge, and 0.42 higher in HSE06 (20 and 14% of G₀W₀'s gap). DD-PBE0's and HISS's differed from the RPA's by 2 and 4% of it (root mean squares). No energy or level of this defect in an amorphous film was compared with a measurement, so those and their trends with composition are unchecked. We found no sound measured energy of a peroxide of In, Ga or Zn. In crystals, the enthalpies of making Li₂O₂, SrO₂ and BaO₂ from their metals' oxides and O₂ were compared with measured ones, at 298 K and with r²SCAN's harmonic modes. HSE06's were too high by 0.29 eV for each added O (a root mean square; 49% of their size), which misses our bar of 0.2 eV, DD-PBE0's by 49%, HISS's by 41% and r²SCAN's by 27%. HSE06's changes between metals were off by 17% of the measured changes, within our bar of 50%. In crystalline β-Ga₂O₃ a spin resonance is put down to a hole that traps itself on one O, though that is disputed. r²SCAN's search found none there, which is a miss. HSE06's direct relaxation was added after that, and so doesn't count, but traps one, with its level 0.14 eV (3% of the gap) over the valence edge. HSE06's gap of amorphous InGaZnO₄ is 21% under measured ones, and DD-PBE0's and HISS's are 8 to 9% over."], "members": [{"member": "cell 1, site 126", "r²SCAN": 0.46, "HSE06": 1.43, "DD-PBE0": 1.77, "HISS": 1.76, "HSE06, relaxed": 1.48}, {"member": "cell 2, site 128", "note": "Its charges' forms lie 5.0 Å apart.", "r²SCAN": 0.46, "HSE06": 1.44, "DD-PBE0": 1.79, "HISS": 1.86, "HSE06, relaxed": 1.48}, {"member": "cell 3, site 156", "r²SCAN": -0.07, "HSE06": 1.06, "DD-PBE0": 1.4, "HISS": 1.53, "HSE06, relaxed": 1.12}, {"member": "cell 4, site 133", "note": "Its charges' forms lie 2.4 Å apart.", "r²SCAN": 0.29, "HSE06": 1.34, "DD-PBE0": 1.68, "HISS": 1.82, "HSE06, relaxed": 1.42}, {"member": "cell 5, site 162", "r²SCAN": 0.71, "HSE06": 1.74, "DD-PBE0": 2.08, "HISS": 2.21}, {"member": "cell 6, site 104", "r²SCAN": -0.1, "HSE06": 0.86, "DD-PBE0": 1.21, "HISS": 1.24, "HSE06, relaxed": 0.91}, {"member": "cell 7, site 147", "r²SCAN": 0.19, "HSE06": 1.22, "DD-PBE0": 1.57, "HISS": 1.75, "HSE06, relaxed": 1.3}], "agreement": {"margin": 0.05, "all methods": {"on_each_member's_sign": {"agree": 5, "disagree": 2}, "on_each_pair's_order": {"agree": 16, "disagree": 1, "too_close_to_tell": 4}}, "HSE06 against r²SCAN": {"on_each_member's_sign": {"agree": 5, "disagree": 2}, "on_each_pair's_order": {"agree": 19, "disagree": 0, "too_close_to_tell": 2}, "mean_difference": 1.02, "mean_absolute_difference_as_percent_of_the_mean_size": 313.6, "mean_absolute_difference_in_changes_between_members_as_percent_of_their_mean_size": 19.1}, "DD-PBE0 against r²SCAN": {"on_each_member's_sign": {"agree": 5, "disagree": 2}, "on_each_pair's_order": {"agree": 19, "disagree": 0, "too_close_to_tell": 2}, "mean_difference": 1.37, "mean_absolute_difference_as_percent_of_the_mean_size": 419.3, "mean_absolute_difference_in_changes_between_members_as_percent_of_their_mean_size": 18.4}, "HISS against r²SCAN": {"on_each_member's_sign": {"agree": 5, "disagree": 2}, "on_each_pair's_order": {"agree": 16, "disagree": 1, "too_close_to_tell": 4}, "mean_difference": 1.46, "mean_absolute_difference_as_percent_of_the_mean_size": 448.7, "mean_absolute_difference_in_changes_between_members_as_percent_of_their_mean_size": 39.1}, "HSE06, relaxed against r²SCAN": {"on_each_member's_sign": {"agree": 4, "disagree": 2}, "on_each_pair's_order": {"agree": 13, "disagree": 0, "too_close_to_tell": 2}, "mean_difference": 1.08, "mean_absolute_difference_as_percent_of_the_mean_size": 412.7, "mean_absolute_difference_in_changes_between_members_as_percent_of_their_mean_size": 29.4}}}, {"quantity": "the level (+1/0) over the valence edge, in eV", "methods_and_checks": ["Plane-wave PAW DFT in our DFT code, in periodic amorphous cells of about 72 metal atoms that a learned potential quenched and r²SCAN relaxed. r²SCAN found the structures, and the hybrids are single points there. DD-PBE0 has 1/ε∞ of exact exchange, and HISS is a double range-separated hybrid. Each site is an O that was chosen for having the largest share of its cell's highest filled level in r²SCAN. \"HSE06, relaxed\" is no single point, but has each structure converged again in HSE06. At each charge DFT relaxed starting structures about the site. Where a first round of those gave a form of the wanted sort, with an even number of electrons, a learned potential proposed more. The lowest form of that sort was taken, which needn't be the lowest in the cell. Where hops were searched, it then settled, step by step, into any lower minimum that it reaches with its charge kept, either over less than 0.2 eV or, if that minimum is no hop away, by a way no higher than its lowest hop. The film wasn't annealed about it. No atom comes or goes, and charge 0 is the perfect film. At +2 two O are bonded, as a peroxide. The first starts lay within about 3.5 Å of the chosen O, and were followed wherever they relaxed to. At +1 one hole is trapped, within 4.2 Å of the chosen O, and may lie on other atoms. A single hole counts as trapped if two atoms have at least 0.45 of its spin in r²SCAN, by Hirshfeld's moments. r²SCAN tends to spread a hole, and to distort the film too little about it. It may find none where a hybrid would, and the hybrids' single points may bind one too weakly. That, or a missed form, would make the correlation energy U too low. So a hole was also relaxed in HSE06 directly, with the metals pushed back from one O near the defect, and the spin set there. It began from r²SCAN's lowest minimum, or from the form with no hole, and r²SCAN's starts may include its result. In \"HSE06, relaxed\", levels and comparisons between sites take the lower of the two forms, unless that hole went over 4.2 Å away. Where it's over 0.1 eV the lower, those comparisons leave out the other methods' values that involve this charge, as a film's means always do. They leave out those values in every method where HSE06's hole didn't stay at the defect, and r²SCAN's lies over 0.2 eV above one that spread or went elsewhere. A formation energy has the Fermi level at the same method's conduction edge and has Kumagai and Oba's correction for a charge's images. A level (q/q′) is the Fermi level at which those charges' lowest forms tie. Unless they say otherwise, levels are counted from the same method's conduction edge in the perfect cell, with its atoms at rest, so a positive one is in the band. The valence edge is that cell's highest filled level, and a level under it means that the holes would rather be in the band. Two charges' forms may lie at different places, and what is calculated from both then includes the energy of that move. A site that has no such form, as one that traps nothing, has no value. At 30 sites of ten such defects in three compositions, r²SCAN's search was repeated with up to twice the starts and other random shakes. Of their 55 forms, 51 kept their energy within 0.05 eV. The other four differed by 0.3 to 0.5 eV (20 to 35% of r²SCAN's mean gap), two each way, so a search can miss a lower form. In cells four times as large, relaxed again in r²SCAN at the lower cutoff and with no new search, 55 formation energies moved by 0.13 eV, and 39 levels by 0.12 (root mean squares; both about 9% of that gap). Those of charged added O, of two holes and of two trapped electrons moved by up to 0.5. One lone hole spread further there. At the same structures, 16 r²SCAN levels differed in VASP by 0.04 eV, and 47 formation energies by 0.08 (root mean squares; 3 and 6% of that gap). From each method's conduction edge, 27 two-electron levels of added O, and of N, F or Cl in an O's place, lay on average 0.60 eV higher in r²SCAN than in the RPA with G₀W₀'s edge, and 0.42 higher in HSE06 (20 and 14% of G₀W₀'s gap). DD-PBE0's and HISS's differed from the RPA's by 2 and 4% of it (root mean squares). No energy or level of this defect in an amorphous film was compared with a measurement, so those and their trends with composition are unchecked. We found no sound measured energy of a peroxide of In, Ga or Zn. In crystals, the enthalpies of making Li₂O₂, SrO₂ and BaO₂ from their metals' oxides and O₂ were compared with measured ones, at 298 K and with r²SCAN's harmonic modes. HSE06's were too high by 0.29 eV for each added O (a root mean square; 49% of their size), which misses our bar of 0.2 eV, DD-PBE0's by 49%, HISS's by 41% and r²SCAN's by 27%. HSE06's changes between metals were off by 17% of the measured changes, within our bar of 50%. In crystalline β-Ga₂O₃ a spin resonance is put down to a hole that traps itself on one O, though that is disputed. r²SCAN's search found none there, which is a miss. HSE06's direct relaxation was added after that, and so doesn't count, but traps one, with its level 0.14 eV (3% of the gap) over the valence edge. HSE06's gap of amorphous InGaZnO₄ is 21% under measured ones, and DD-PBE0's and HISS's are 8 to 9% over."], "members": [{"member": "cell 1, site 126", "r²SCAN": 0.18, "HSE06": 0.76, "DD-PBE0": 1.12, "HISS": 1.15, "HSE06, relaxed": 0.88}, {"member": "cell 2, site 128", "r²SCAN": -0.01, "HSE06": 0.55, "DD-PBE0": 0.89, "HISS": 0.86, "HSE06, relaxed": 0.6}, {"member": "cell 3, site 156", "r²SCAN": 0.05, "HSE06": 0.69, "DD-PBE0": 1.04, "HISS": 1.18, "HSE06, relaxed": 0.76}, {"member": "cell 4, site 133", "r²SCAN": 0.06, "HSE06": 0.7, "DD-PBE0": 1.05, "HISS": 1.18, "HSE06, relaxed": 0.8}, {"member": "cell 5, site 162", "r²SCAN": 0.07, "HSE06": 0.75, "DD-PBE0": 1.09, "HISS": 1.27, "HSE06, relaxed": 0.77}, {"member": "cell 6, site 104", "r²SCAN": 0.13, "HSE06": 0.86, "DD-PBE0": 1.2, "HISS": 1.41, "HSE06, relaxed": 0.91}, {"member": "cell 7, site 147", "r²SCAN": 0.17, "HSE06": 0.68, "DD-PBE0": 1.04, "HISS": 1.0, "HSE06, relaxed": 0.77}], "agreement": {"margin": 0.05, "all methods": {"on_each_member's_sign": {"agree": 5, "disagree": 0, "too_close_to_tell": 2}, "on_each_pair's_order": {"agree": 9, "disagree": 4, "too_close_to_tell": 8}}, "HSE06 against r²SCAN": {"on_each_member's_sign": {"agree": 5, "disagree": 0, "too_close_to_tell": 2}, "on_each_pair's_order": {"agree": 11, "disagree": 1, "too_close_to_tell": 9}, "mean_difference": 0.62, "mean_absolute_difference_as_percent_of_the_mean_size": 647.8, "mean_absolute_difference_in_changes_between_members_as_percent_of_their_mean_size": 109.1}, "DD-PBE0 against r²SCAN": {"on_each_member's_sign": {"agree": 5, "disagree": 0, "too_close_to_tell": 2}, "on_each_pair's_order": {"agree": 11, "disagree": 0, "too_close_to_tell": 10}, "mean_difference": 0.969, "mean_absolute_difference_as_percent_of_the_mean_size": 1011.9, "mean_absolute_difference_in_changes_between_members_as_percent_of_their_mean_size": 101.1}, "HISS against r²SCAN": {"on_each_member's_sign": {"agree": 5, "disagree": 0, "too_close_to_tell": 2}, "on_each_pair's_order": {"agree": 9, "disagree": 4, "too_close_to_tell": 8}, "mean_difference": 1.06, "mean_absolute_difference_as_percent_of_the_mean_size": 1104.5, "mean_absolute_difference_in_changes_between_members_as_percent_of_their_mean_size": 246.6}, "HSE06, relaxed against r²SCAN": {"on_each_member's_sign": {"agree": 5, "disagree": 0, "too_close_to_tell": 2}, "on_each_pair's_order": {"agree": 12, "disagree": 0, "too_close_to_tell": 9}, "mean_difference": 0.691, "mean_absolute_difference_as_percent_of_the_mean_size": 722.4, "mean_absolute_difference_in_changes_between_members_as_percent_of_their_mean_size": 92.0}}}, {"quantity": "the correlation energy U, which is the second electron's level less the first's, in eV", "methods_and_checks": ["Plane-wave PAW DFT in our DFT code, in periodic amorphous cells of about 72 metal atoms that a learned potential quenched and r²SCAN relaxed. r²SCAN found the structures, and the hybrids are single points there. DD-PBE0 has 1/ε∞ of exact exchange, and HISS is a double range-separated hybrid. Each site is an O that was chosen for having the largest share of its cell's highest filled level in r²SCAN. \"HSE06, relaxed\" is no single point, but has each structure converged again in HSE06. At each charge DFT relaxed starting structures about the site. Where a first round of those gave a form of the wanted sort, with an even number of electrons, a learned potential proposed more. The lowest form of that sort was taken, which needn't be the lowest in the cell. Where hops were searched, it then settled, step by step, into any lower minimum that it reaches with its charge kept, either over less than 0.2 eV or, if that minimum is no hop away, by a way no higher than its lowest hop. The film wasn't annealed about it. No atom comes or goes, and charge 0 is the perfect film. At +2 two O are bonded, as a peroxide. The first starts lay within about 3.5 Å of the chosen O, and were followed wherever they relaxed to. At +1 one hole is trapped, within 4.2 Å of the chosen O, and may lie on other atoms. A single hole counts as trapped if two atoms have at least 0.45 of its spin in r²SCAN, by Hirshfeld's moments. r²SCAN tends to spread a hole, and to distort the film too little about it. It may find none where a hybrid would, and the hybrids' single points may bind one too weakly. That, or a missed form, would make the correlation energy U too low. So a hole was also relaxed in HSE06 directly, with the metals pushed back from one O near the defect, and the spin set there. It began from r²SCAN's lowest minimum, or from the form with no hole, and r²SCAN's starts may include its result. In \"HSE06, relaxed\", levels and comparisons between sites take the lower of the two forms, unless that hole went over 4.2 Å away. Where it's over 0.1 eV the lower, those comparisons leave out the other methods' values that involve this charge, as a film's means always do. They leave out those values in every method where HSE06's hole didn't stay at the defect, and r²SCAN's lies over 0.2 eV above one that spread or went elsewhere. A formation energy has the Fermi level at the same method's conduction edge and has Kumagai and Oba's correction for a charge's images. A level (q/q′) is the Fermi level at which those charges' lowest forms tie. Unless they say otherwise, levels are counted from the same method's conduction edge in the perfect cell, with its atoms at rest, so a positive one is in the band. The valence edge is that cell's highest filled level, and a level under it means that the holes would rather be in the band. Two charges' forms may lie at different places, and what is calculated from both then includes the energy of that move. A site that has no such form, as one that traps nothing, has no value. At 30 sites of ten such defects in three compositions, r²SCAN's search was repeated with up to twice the starts and other random shakes. Of their 55 forms, 51 kept their energy within 0.05 eV. The other four differed by 0.3 to 0.5 eV (20 to 35% of r²SCAN's mean gap), two each way, so a search can miss a lower form. In cells four times as large, relaxed again in r²SCAN at the lower cutoff and with no new search, 55 formation energies moved by 0.13 eV, and 39 levels by 0.12 (root mean squares; both about 9% of that gap). Those of charged added O, of two holes and of two trapped electrons moved by up to 0.5. One lone hole spread further there. At the same structures, 16 r²SCAN levels differed in VASP by 0.04 eV, and 47 formation energies by 0.08 (root mean squares; 3 and 6% of that gap). From each method's conduction edge, 27 two-electron levels of added O, and of N, F or Cl in an O's place, lay on average 0.60 eV higher in r²SCAN than in the RPA with G₀W₀'s edge, and 0.42 higher in HSE06 (20 and 14% of G₀W₀'s gap). DD-PBE0's and HISS's differed from the RPA's by 2 and 4% of it (root mean squares). No energy or level of this defect in an amorphous film was compared with a measurement, so those and their trends with composition are unchecked. We found no sound measured energy of a peroxide of In, Ga or Zn. In crystals, the enthalpies of making Li₂O₂, SrO₂ and BaO₂ from their metals' oxides and O₂ were compared with measured ones, at 298 K and with r²SCAN's harmonic modes. HSE06's were too high by 0.29 eV for each added O (a root mean square; 49% of their size), which misses our bar of 0.2 eV, DD-PBE0's by 49%, HISS's by 41% and r²SCAN's by 27%. HSE06's changes between metals were off by 17% of the measured changes, within our bar of 50%. In crystalline β-Ga₂O₃ a spin resonance is put down to a hole that traps itself on one O, though that is disputed. r²SCAN's search found none there, which is a miss. HSE06's direct relaxation was added after that, and so doesn't count, but traps one, with its level 0.14 eV (3% of the gap) over the valence edge. HSE06's gap of amorphous InGaZnO₄ is 21% under measured ones, and DD-PBE0's and HISS's are 8 to 9% over."], "members": [{"member": "cell 1, site 126", "r²SCAN": -0.28, "HSE06": -0.66, "DD-PBE0": -0.66, "HISS": -0.61, "HSE06, relaxed": -0.61}, {"member": "cell 2, site 128", "note": "Its charges' forms lie 5.0 Å apart.", "r²SCAN": -0.46, "HSE06": -0.9, "DD-PBE0": -0.9, "HISS": -1.0, "HSE06, relaxed": -0.89}, {"member": "cell 3, site 156", "r²SCAN": 0.12, "HSE06": -0.37, "DD-PBE0": -0.36, "HISS": -0.35, "HSE06, relaxed": -0.36}, {"member": "cell 4, site 133", "note": "Its charges' forms lie 2.4 Å apart.", "r²SCAN": -0.24, "HSE06": -0.64, "DD-PBE0": -0.63, "HISS": -0.63, "HSE06, relaxed": -0.61}, {"member": "cell 5, site 162", "r²SCAN": -0.63, "HSE06": -0.99, "DD-PBE0": -0.98, "HISS": -0.94}, {"member": "cell 6, site 104", "r²SCAN": 0.24, "HSE06": -0.01, "DD-PBE0": -0.01, "HISS": 0.17, "HSE06, relaxed": 0.0}, {"member": "cell 7, site 147", "r²SCAN": -0.03, "HSE06": -0.54, "DD-PBE0": -0.53, "HISS": -0.75, "HSE06, relaxed": -0.53}], "agreement": {"margin": 0.05, "all methods": {"on_each_member's_sign": {"agree": 4, "disagree": 1, "too_close_to_tell": 2}, "on_each_pair's_order": {"agree": 17, "disagree": 3, "too_close_to_tell": 1}}, "HSE06 against r²SCAN": {"on_each_member's_sign": {"agree": 4, "disagree": 1, "too_close_to_tell": 2}, "on_each_pair's_order": {"agree": 20, "disagree": 0, "too_close_to_tell": 1}, "mean_difference": -0.404, "mean_absolute_difference_as_percent_of_the_mean_size": 141.5, "mean_absolute_difference_in_changes_between_members_as_percent_of_their_mean_size": 27.4}, "DD-PBE0 against r²SCAN": {"on_each_member's_sign": {"agree": 4, "disagree": 1, "too_close_to_tell": 2}, "on_each_pair's_order": {"agree": 20, "disagree": 0, "too_close_to_tell": 1}, "mean_difference": -0.399, "mean_absolute_difference_as_percent_of_the_mean_size": 139.5, "mean_absolute_difference_in_changes_between_members_as_percent_of_their_mean_size": 26.6}, "HISS against r²SCAN": {"on_each_member's_sign": {"agree": 5, "disagree": 1, "too_close_to_tell": 1}, "on_each_pair's_order": {"agree": 17, "disagree": 3, "too_close_to_tell": 1}, "mean_difference": -0.404, "mean_absolute_difference_as_percent_of_the_mean_size": 141.5, "mean_absolute_difference_in_changes_between_members_as_percent_of_their_mean_size": 63.4}, "HSE06, relaxed against r²SCAN": {"on_each_member's_sign": {"agree": 3, "disagree": 1, "too_close_to_tell": 2}, "on_each_pair's_order": {"agree": 14, "disagree": 0, "too_close_to_tell": 1}, "mean_difference": -0.392, "mean_absolute_difference_as_percent_of_the_mean_size": 171.5, "mean_absolute_difference_in_changes_between_members_as_percent_of_their_mean_size": 36.9}}}, {"quantity": "the formation energy at charge +2, in eV", "methods_and_checks": ["Plane-wave PAW DFT in our DFT code, in periodic amorphous cells of about 72 metal atoms that a learned potential quenched and r²SCAN relaxed. r²SCAN found the structures, and the hybrids are single points there. DD-PBE0 has 1/ε∞ of exact exchange, and HISS is a double range-separated hybrid. Each site is an O that was chosen for having the largest share of its cell's highest filled level in r²SCAN. \"HSE06, relaxed\" is no single point, but has each structure converged again in HSE06. At each charge DFT relaxed starting structures about the site. Where a first round of those gave a form of the wanted sort, with an even number of electrons, a learned potential proposed more. The lowest form of that sort was taken, which needn't be the lowest in the cell. Where hops were searched, it then settled, step by step, into any lower minimum that it reaches with its charge kept, either over less than 0.2 eV or, if that minimum is no hop away, by a way no higher than its lowest hop. The film wasn't annealed about it. No atom comes or goes, and charge 0 is the perfect film. At +2 two O are bonded, as a peroxide. The first starts lay within about 3.5 Å of the chosen O, and were followed wherever they relaxed to. At +1 one hole is trapped, within 4.2 Å of the chosen O, and may lie on other atoms. A single hole counts as trapped if two atoms have at least 0.45 of its spin in r²SCAN, by Hirshfeld's moments. r²SCAN tends to spread a hole, and to distort the film too little about it. It may find none where a hybrid would, and the hybrids' single points may bind one too weakly. That, or a missed form, would make the correlation energy U too low. So a hole was also relaxed in HSE06 directly, with the metals pushed back from one O near the defect, and the spin set there. It began from r²SCAN's lowest minimum, or from the form with no hole, and r²SCAN's starts may include its result. In \"HSE06, relaxed\", levels and comparisons between sites take the lower of the two forms, unless that hole went over 4.2 Å away. Where it's over 0.1 eV the lower, those comparisons leave out the other methods' values that involve this charge, as a film's means always do. They leave out those values in every method where HSE06's hole didn't stay at the defect, and r²SCAN's lies over 0.2 eV above one that spread or went elsewhere. A formation energy has the Fermi level at the same method's conduction edge and has Kumagai and Oba's correction for a charge's images. A level (q/q′) is the Fermi level at which those charges' lowest forms tie. Unless they say otherwise, levels are counted from the same method's conduction edge in the perfect cell, with its atoms at rest, so a positive one is in the band. The valence edge is that cell's highest filled level, and a level under it means that the holes would rather be in the band. Two charges' forms may lie at different places, and what is calculated from both then includes the energy of that move. A site that has no such form, as one that traps nothing, has no value. At 30 sites of ten such defects in three compositions, r²SCAN's search was repeated with up to twice the starts and other random shakes. Of their 55 forms, 51 kept their energy within 0.05 eV. The other four differed by 0.3 to 0.5 eV (20 to 35% of r²SCAN's mean gap), two each way, so a search can miss a lower form. In cells four times as large, relaxed again in r²SCAN at the lower cutoff and with no new search, 55 formation energies moved by 0.13 eV, and 39 levels by 0.12 (root mean squares; both about 9% of that gap). Those of charged added O, of two holes and of two trapped electrons moved by up to 0.5. One lone hole spread further there. At the same structures, 16 r²SCAN levels differed in VASP by 0.04 eV, and 47 formation energies by 0.08 (root mean squares; 3 and 6% of that gap). From each method's conduction edge, 27 two-electron levels of added O, and of N, F or Cl in an O's place, lay on average 0.60 eV higher in r²SCAN than in the RPA with G₀W₀'s edge, and 0.42 higher in HSE06 (20 and 14% of G₀W₀'s gap). DD-PBE0's and HISS's differed from the RPA's by 2 and 4% of it (root mean squares). No energy or level of this defect in an amorphous film was compared with a measurement, so those and their trends with composition are unchecked. We found no sound measured energy of a peroxide of In, Ga or Zn. In crystals, the enthalpies of making Li₂O₂, SrO₂ and BaO₂ from their metals' oxides and O₂ were compared with measured ones, at 298 K and with r²SCAN's harmonic modes. HSE06's were too high by 0.29 eV for each added O (a root mean square; 49% of their size), which misses our bar of 0.2 eV, DD-PBE0's by 49%, HISS's by 41% and r²SCAN's by 27%. HSE06's changes between metals were off by 17% of the measured changes, within our bar of 50%. In crystalline β-Ga₂O₃ a spin resonance is put down to a hole that traps itself on one O, though that is disputed. r²SCAN's search found none there, which is a miss. HSE06's direct relaxation was added after that, and so doesn't count, but traps one, with its level 0.14 eV (3% of the gap) over the valence edge. HSE06's gap of amorphous InGaZnO₄ is 21% under measured ones, and DD-PBE0's and HISS's are 8 to 9% over."], "members": [{"member": "cell 1, site 126", "r²SCAN": 1.73, "HSE06": 2.08, "DD-PBE0": 2.62, "HISS": 3.23, "HSE06, relaxed": 2.08}, {"member": "cell 2, site 128", "r²SCAN": 1.73, "HSE06": 2.09, "DD-PBE0": 2.64, "HISS": 3.2, "HSE06, relaxed": 2.12}, {"member": "cell 3, site 156", "r²SCAN": 1.91, "HSE06": 2.08, "DD-PBE0": 2.64, "HISS": 3.01, "HSE06, relaxed": 2.14}, {"member": "cell 4, site 133", "r²SCAN": 1.63, "HSE06": 1.81, "DD-PBE0": 2.37, "HISS": 2.67, "HSE06, relaxed": 1.86}, {"member": "cell 5, site 162", "r²SCAN": 1.4, "HSE06": 1.48, "DD-PBE0": 2.05, "HISS": 2.29}, {"member": "cell 6, site 104", "r²SCAN": 1.81, "HSE06": 2.04, "DD-PBE0": 2.6, "HISS": 3.0, "HSE06, relaxed": 2.07}, {"member": "cell 7, site 147", "r²SCAN": 1.75, "HSE06": 2.18, "DD-PBE0": 2.73, "HISS": 3.26, "HSE06, relaxed": 2.22}], "agreement": {"margin": 0.05, "all methods": {"on_each_member's_sign": {"agree": 7, "disagree": 0}, "on_each_pair's_order": {"agree": 11, "disagree": 6, "too_close_to_tell": 4}}, "HSE06 against r²SCAN": {"on_each_member's_sign": {"agree": 7, "disagree": 0}, "on_each_pair's_order": {"agree": 11, "disagree": 2, "too_close_to_tell": 8}, "mean_difference": 0.257, "mean_absolute_difference_as_percent_of_the_mean_size": 15.1, "mean_absolute_difference_in_changes_between_members_as_percent_of_their_mean_size": 83.8}, "DD-PBE0 against r²SCAN": {"on_each_member's_sign": {"agree": 7, "disagree": 0}, "on_each_pair's_order": {"agree": 11, "disagree": 2, "too_close_to_tell": 8}, "mean_difference": 0.813, "mean_absolute_difference_as_percent_of_the_mean_size": 47.6, "mean_absolute_difference_in_changes_between_members_as_percent_of_their_mean_size": 78.5}, "HISS against r²SCAN": {"on_each_member's_sign": {"agree": 7, "disagree": 0}, "on_each_pair's_order": {"agree": 11, "disagree": 6, "too_close_to_tell": 4}, "mean_difference": 1.24, "mean_absolute_difference_as_percent_of_the_mean_size": 72.7, "mean_absolute_difference_in_changes_between_members_as_percent_of_their_mean_size": 164.9}, "HSE06, relaxed against r²SCAN": {"on_each_member's_sign": {"agree": 6, "disagree": 0}, "on_each_pair's_order": {"agree": 7, "disagree": 2, "too_close_to_tell": 6}, "mean_difference": 0.322, "mean_absolute_difference_as_percent_of_the_mean_size": 18.3, "mean_absolute_difference_in_changes_between_members_as_percent_of_their_mean_size": 106.6}}}, {"quantity": "the formation energy at charge +1, in eV", "methods_and_checks": ["Plane-wave PAW DFT in our DFT code, in periodic amorphous cells of about 72 metal atoms that a learned potential quenched and r²SCAN relaxed. r²SCAN found the structures, and the hybrids are single points there. DD-PBE0 has 1/ε∞ of exact exchange, and HISS is a double range-separated hybrid. Each site is an O that was chosen for having the largest share of its cell's highest filled level in r²SCAN. \"HSE06, relaxed\" is no single point, but has each structure converged again in HSE06. At each charge DFT relaxed starting structures about the site. Where a first round of those gave a form of the wanted sort, with an even number of electrons, a learned potential proposed more. The lowest form of that sort was taken, which needn't be the lowest in the cell. Where hops were searched, it then settled, step by step, into any lower minimum that it reaches with its charge kept, either over less than 0.2 eV or, if that minimum is no hop away, by a way no higher than its lowest hop. The film wasn't annealed about it. No atom comes or goes, and charge 0 is the perfect film. At +2 two O are bonded, as a peroxide. The first starts lay within about 3.5 Å of the chosen O, and were followed wherever they relaxed to. At +1 one hole is trapped, within 4.2 Å of the chosen O, and may lie on other atoms. A single hole counts as trapped if two atoms have at least 0.45 of its spin in r²SCAN, by Hirshfeld's moments. r²SCAN tends to spread a hole, and to distort the film too little about it. It may find none where a hybrid would, and the hybrids' single points may bind one too weakly. That, or a missed form, would make the correlation energy U too low. So a hole was also relaxed in HSE06 directly, with the metals pushed back from one O near the defect, and the spin set there. It began from r²SCAN's lowest minimum, or from the form with no hole, and r²SCAN's starts may include its result. In \"HSE06, relaxed\", levels and comparisons between sites take the lower of the two forms, unless that hole went over 4.2 Å away. Where it's over 0.1 eV the lower, those comparisons leave out the other methods' values that involve this charge, as a film's means always do. They leave out those values in every method where HSE06's hole didn't stay at the defect, and r²SCAN's lies over 0.2 eV above one that spread or went elsewhere. A formation energy has the Fermi level at the same method's conduction edge and has Kumagai and Oba's correction for a charge's images. A level (q/q′) is the Fermi level at which those charges' lowest forms tie. Unless they say otherwise, levels are counted from the same method's conduction edge in the perfect cell, with its atoms at rest, so a positive one is in the band. The valence edge is that cell's highest filled level, and a level under it means that the holes would rather be in the band. Two charges' forms may lie at different places, and what is calculated from both then includes the energy of that move. A site that has no such form, as one that traps nothing, has no value. At 30 sites of ten such defects in three compositions, r²SCAN's search was repeated with up to twice the starts and other random shakes. Of their 55 forms, 51 kept their energy within 0.05 eV. The other four differed by 0.3 to 0.5 eV (20 to 35% of r²SCAN's mean gap), two each way, so a search can miss a lower form. In cells four times as large, relaxed again in r²SCAN at the lower cutoff and with no new search, 55 formation energies moved by 0.13 eV, and 39 levels by 0.12 (root mean squares; both about 9% of that gap). Those of charged added O, of two holes and of two trapped electrons moved by up to 0.5. One lone hole spread further there. At the same structures, 16 r²SCAN levels differed in VASP by 0.04 eV, and 47 formation energies by 0.08 (root mean squares; 3 and 6% of that gap). From each method's conduction edge, 27 two-electron levels of added O, and of N, F or Cl in an O's place, lay on average 0.60 eV higher in r²SCAN than in the RPA with G₀W₀'s edge, and 0.42 higher in HSE06 (20 and 14% of G₀W₀'s gap). DD-PBE0's and HISS's differed from the RPA's by 2 and 4% of it (root mean squares). No energy or level of this defect in an amorphous film was compared with a measurement, so those and their trends with composition are unchecked. We found no sound measured energy of a peroxide of In, Ga or Zn. In crystals, the enthalpies of making Li₂O₂, SrO₂ and BaO₂ from their metals' oxides and O₂ were compared with measured ones, at 298 K and with r²SCAN's harmonic modes. HSE06's were too high by 0.29 eV for each added O (a root mean square; 49% of their size), which misses our bar of 0.2 eV, DD-PBE0's by 49%, HISS's by 41% and r²SCAN's by 27%. HSE06's changes between metals were off by 17% of the measured changes, within our bar of 50%. In crystalline β-Ga₂O₃ a spin resonance is put down to a hole that traps itself on one O, though that is disputed. r²SCAN's search found none there, which is a miss. HSE06's direct relaxation was added after that, and so doesn't count, but traps one, with its level 0.14 eV (3% of the gap) over the valence edge. HSE06's gap of amorphous InGaZnO₄ is 21% under measured ones, and DD-PBE0's and HISS's are 8 to 9% over."], "members": [{"member": "cell 1, site 126", "r²SCAN": 1.0, "HSE06": 1.37, "DD-PBE0": 1.64, "HISS": 1.92, "HSE06, relaxed": 1.34}, {"member": "cell 2, site 128", "r²SCAN": 1.1, "HSE06": 1.49, "DD-PBE0": 1.77, "HISS": 2.1, "HSE06, relaxed": 1.51}, {"member": "cell 3, site 156", "r²SCAN": 0.9, "HSE06": 1.23, "DD-PBE0": 1.5, "HISS": 1.68, "HSE06, relaxed": 1.25}, {"member": "cell 4, site 133", "r²SCAN": 0.93, "HSE06": 1.22, "DD-PBE0": 1.5, "HISS": 1.65, "HSE06, relaxed": 1.24}, {"member": "cell 5, site 162", "r²SCAN": 1.02, "HSE06": 1.24, "DD-PBE0": 1.52, "HISS": 1.61, "HSE06, relaxed": 1.29}, {"member": "cell 6, site 104", "r²SCAN": 0.78, "HSE06": 1.02, "DD-PBE0": 1.3, "HISS": 1.42, "HSE06, relaxed": 1.04}, {"member": "cell 7, site 147", "r²SCAN": 0.89, "HSE06": 1.36, "DD-PBE0": 1.63, "HISS": 2.01, "HSE06, relaxed": 1.38}], "agreement": {"margin": 0.05, "all methods": {"on_each_member's_sign": {"agree": 7, "disagree": 0}, "on_each_pair's_order": {"agree": 13, "disagree": 3, "too_close_to_tell": 5}}, "HSE06 against r²SCAN": {"on_each_member's_sign": {"agree": 7, "disagree": 0}, "on_each_pair's_order": {"agree": 13, "disagree": 1, "too_close_to_tell": 7}, "mean_difference": 0.33, "mean_absolute_difference_as_percent_of_the_mean_size": 34.9, "mean_absolute_difference_in_changes_between_members_as_percent_of_their_mean_size": 85.6}, "DD-PBE0 against r²SCAN": {"on_each_member's_sign": {"agree": 7, "disagree": 0}, "on_each_pair's_order": {"agree": 13, "disagree": 1, "too_close_to_tell": 7}, "mean_difference": 0.606, "mean_absolute_difference_as_percent_of_the_mean_size": 64.0, "mean_absolute_difference_in_changes_between_members_as_percent_of_their_mean_size": 82.6}, "HISS against r²SCAN": {"on_each_member's_sign": {"agree": 7, "disagree": 0}, "on_each_pair's_order": {"agree": 13, "disagree": 3, "too_close_to_tell": 5}, "mean_difference": 0.824, "mean_absolute_difference_as_percent_of_the_mean_size": 87.2, "mean_absolute_difference_in_changes_between_members_as_percent_of_their_mean_size": 190.2}, "HSE06, relaxed against r²SCAN": {"on_each_member's_sign": {"agree": 7, "disagree": 0}, "on_each_pair's_order": {"agree": 13, "disagree": 1, "too_close_to_tell": 7}, "mean_difference": 0.347, "mean_absolute_difference_as_percent_of_the_mean_size": 36.7, "mean_absolute_difference_in_changes_between_members_as_percent_of_their_mean_size": 76.5}}}]}